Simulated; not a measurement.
{"fragment": "MoBr", "formula": "MoBr", "face": "Mo₅Si₃(110)", "about": "Part of a network of reactions for the thermal atomic layer deposition of Mo5Si3 on itself. The slab was cut from the crystal at rev-vdW-DF2's lattice (a = 9.661, c = 4.905 Å), and is 6.8 Å thick, with its lowest 39% of atoms held and Si outermost. In rev-vdW-DF2 it had the lowest surface energy of 18 endings of 3 low-index faces that aren't polar, each in its smallest cell, at chemical potentials midway between those of the film's equilibria with its two neighbouring solids. In rev-vdW-DF2's tests of this slab with Cl, CO and an adatom, a finer k-mesh than the energies' moved an energy of adsorption by up to 0.01 eV (0.7%), a wider cell (where the site was the same) by 0.010 eV (0.5%), and more held layers by 0.11 eV (5.8%), where the percentages are of those energies' mean size.", "method": "Plane-wave PAW DFT. rev-vdW-DF2 made the structures and vibrations, from starts that learned potentials proposed, and r²SCAN+rVV10, optB88-vdW and RPBE are single points on those structures. optB88-vdW is close kin to rev-vdW-DF2, so their agreement shows little, and RPBE has no dispersion, so it binds large fragments too weakly. A star marks what is adsorbed. Each fragment is alone in its cell on a clean face, where a film that grows is crowded and rough. Energies are electronic, with no zero-point energy unless they say so. The slab is Mo30Si24, with its lowest 21 atoms held, in a cell of 1.01 nm² by 22.5 Å, with a dipole correction. Its k-mesh is 2×2 shifted for structures and 3×3 for energies, which are extrapolated from a Gaussian smearing of 0.2 eV. Each energy had a search for lower electronic states. rev-vdW-DF2's also tested for a magnet, and the other methods have spin only where it found one. Free molecules and solids were relaxed in rev-vdW-DF2 too, in cells and meshes of their own, and each method has one cutoff for them and the slab. Atoms count as bonded within 1.22 times the sum of their covalent radii plus 0.1 Å, and hollows of different stacking aren't told apart. Wavenumbers are with the slab held still, so by the reduced mass the stretch of a bond to one of its atoms is too low, by up to about half where that atom is much the lighter.", "search": "The learned potential PET-MAD relaxed 40 starts, which were made by docking it at random sites. It then tried 16 changes to the lowest. Another learned potential relaxed 48 more starts. DFT relaxed 5 of the proposed structures.", "known_errors": ["Against 9 binding energies of H, O and small molecules on Ru, Rh and Ir, derived from measurements, the mean absolute error was 0.33 eV (29% of the mean size) in rev-vdW-DF2, 0.49 (43%) in r²SCAN+rVV10, 0.33 (29%) in optB88-vdW and 0.29 (25%) in RPBE. In rev-vdW-DF2, all of them were too strong. RPBE's error is mostly that of NH₃ and two alkanes, which it binds too weakly or not at all. In rev-vdW-DF2, 7 differences between them of over 0.2 eV (0.61 on average) were 25% off, and 100% had the right sign. So rev-vdW-DF2 missed our pass mark (0.2 eV and 25%, with differences under 50% off and 85% right in sign). Trends between faces are barely tested. No measured case had a halogen, a precursor or a large ligand, or was on Mo or a compound.", "In all 26 whole reactions that were checked against tabulated enthalpies (of metal halides, carbonyls and RuO₄), all four methods put the way from the gaseous precursor to the film too far uphill, by a mean 1.6 to 1.9 eV a molecule (47% to 57% of the mean size). Their spread doesn't show this error, and how it's shared among the steps is unknown.", "A random 75 early fragments were searched again, about three times as hard and from another seed. In rev-vdW-DF2 that found a state over 0.1 eV lower (3% of a mean formation energy) in 6 of them, by at most 0.8 eV. The larger ones among them had had about 50 to 65 starts on PET-MAD, where later ones have 112."], "first_starts_that_became_something_else_on_PET-MAD": {"Mo* + Br*": 3}, "formation_energy_eV": {"reaction": "Mo(solid) + HBr(g) → MoBr* + 0.5 H2(g)", "rev-vdW-DF2": -0.7, "r²SCAN+rVV10": -0.85, "optB88-vdW": -0.74, "RPBE": -0.34, "range": "0.51 eV, 78% of their mean size (0.15 eV without RPBE)", "signs": "agree"}, "in_rev-vdW-DF2": {"bonded": "Mo to 3 Mo and 3 Si; Br to 2 Mo", "bonds_to_the_slab_Å": {"Mo1–Si(s)": [2.36, 2.42, 2.44], "Mo1–Mo(s)": [2.81, 2.88, 3.06], "Br2–Mo(s)": [2.65, 2.8]}, "own_bonds_Å": {"Mo1–Br2": 2.68}, "bader_charge_e": -0.29, "bader_charges_e": {"Mo1": 0.19, "Br2": -0.48}, "work_function_eV": {"clean": 4.92, "with_it": 4.54}, "d_band_centre_of_the_bonded_atoms_when_clean_eV": -0.34, "largest_move_of_a_slab_atom_Å": 0.21, "wavenumbers_cm-1": "79 91 137 171 197 214", "poses_and_their_eV_above_it_on_the_structures_mesh": [["Mo to 3 Mo and 3 Si; Br to 2 Mo", 0.0], ["Mo to 3 Mo and 3 Si", 0.04]], "structure_Å": "Mo1 0.00 0.00 0.67; Br2 -2.53 0.43 1.45; Mo(s) 0.65 0.63 -1.99; Si(s) -0.96 -1.31 -1.05; Mo(s) -1.91 1.49 -0.89; Mo(s) 1.75 -1.88 -1.00; Si(s) 2.32 0.53 0.10; Si(s) 0.54 2.29 0.09; Mo(s) -3.69 -0.49 -0.93"}, "run_times": ["a search for a fragment's poses with the learned potential PET-MAD (56 atoms): 127 s on 16 vCPUs (Intel Xeon).", "relaxations with a learned potential, and not DFT (56 atoms): 3 s on one shared H100.", "rev-vdW-DF2 relaxation of a slab, 6 runs (54 to 56 atoms): 20 to 159 s each on 16 vCPUs (AMD EPYC, Intel Xeon).", "rev-vdW-DF2 single point on a slab, with a search for lower electronic states, 4 runs (54 to 56 atoms): 14 to 195 s each on 16 vCPUs (AMD EPYC, Intel Xeon).", "r²SCAN+rVV10 single point on a slab, with a search for lower electronic states, 2 runs (54 to 56 atoms): 92 to 105 s each on 16 vCPUs (Intel Xeon).", "optB88-vdW single point on a slab, with a search for lower electronic states, 2 runs (54 to 56 atoms): 19 to 28 s each on 16 vCPUs (AMD EPYC).", "RPBE single point on a slab, with a search for lower electronic states, 2 runs (54 to 56 atoms): 16 to 28 s each on 16 vCPUs (AMD EPYC, Intel Xeon).", "rev-vdW-DF2 force constants of an adsorbate by finite differences in the DFT code (56 atoms): 101 s on 16 vCPUs (AMD EPYC)."]}